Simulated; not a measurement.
{"formula": "BiInGeO5", "space_group": "C2/c", "property": "relaxed structure and formation energy", "method": {"name": "r²SCAN", "program": "dft", "known_error": "On oxides and halides in our tests, it missed measured formation enthalpies by 0.07 eV per atom and volumes by 1% on average. Its competing phases and elements may have used any of our builds. Put on one zero, their energies agreed within 0.13 meV per atom in nine of ten, but about one magnetic run in fifty ended in another state."}, "notes": ["The values with spin–orbit coupling rest on a further run, with no atom moved. All the others leave it out. In our tests on four compounds of Pb, formation energies lay 0.12 eV per atom below measured enthalpies on average without the coupling, and 0.03 below with it.", "The hull is built from a list of measured and predicted phases of these elements, in the same method. Most of those were relaxed by a learned potential and then loosely by DFT, which in a few left the potential's cell as it was.", "Without spin–orbit coupling, which lowers free atoms of Tl, Pb, Bi and Po, the cohesive energy is too high.", "A label such as O1 counts that element's sites, in the structure's order.", "Our list of phases has no other structure of this formula, so none was compared.", "With spin–orbit coupling a gap in r²SCAN is usually too narrow, so it needn't be nearer the real one than the gap without."], "caution": "Some of these results are doubtful; see the notes after them.", "structure": {"cell": {"a": 6.829, "b": 9.522, "c": 7.223, "beta": 112.88}, "sites": [["Bi", "4e", 0, 0.3184, 0.25], ["In", "4a", 0, 0, 0], ["Ge", "4e", 0, 0.6741, 0.25], ["O", "4e", 0, 0.0971, 0.25], ["O", "8f", 0.1184, 0.2183, 0.6192], ["O", "8f", 0.177, 0.4317, 0.9387]], "relaxed_in": "r²SCAN", "before_relaxation": {"source": "a calculated one from the Alexandria database", "space_group": "C2/c", "cell": {"a": 6.924, "b": 9.606, "c": 7.32, "beta": 112.97}, "sites": [["Bi", "4e", 0, 0.3197, 0.25], ["In", "4a", 0, 0, 0], ["Ge", "4e", 0, 0.6725, 0.25], ["O", "4e", 0, 0.0957, 0.25], ["O", "8f", 0.1174, 0.2196, 0.6183], ["O", "8f", 0.1746, 0.4363, 0.9363]]}}, "values": {"formation_energy_eV_per_atom": -1.651, "energy_above_hull_meV_per_atom": 50, "cohesive_energy_eV_per_atom": 4.5, "band_gap_eV": 3.23, "gap_is_direct": true, "least_direct_gap_eV": 3.23, "density_g_per_cm3": 7.31, "volume_Å3_per_atom": 13.52, "magnetic_order": "none", "formation_energy_with_spin_orbit_eV_per_atom": -1.588, "band_gap_with_spin_orbit_eV": 2.82, "least_direct_gap_with_spin_orbit_eV": 2.83, "dimensions_of_bonding": 3, "is_polar": false, "nearest_neighbours_Å": {"Ge–O": 1.75, "In–O": 2.03, "Bi–O": 2.11}, "neighbours": {"Bi": "7 O (1 at 2.11 and 6 at 2.43 to 2.78 Å) [2 more O at 3.13 Å]", "In": "6 O (2 at 2.03, 2 at 2.17 and 2 at 2.27 Å) [InO₆ octahedron, uneven bonds, angles 78 to 102°]", "Ge": "4 O (2 at 1.75 and 2 at 1.79 Å) [GeO₄ tetrahedron, angles 104 to 115°]", "O1": "2 In at 2.03 Å and 1 Bi at 2.11 Å", "O2": "1 Ge at 1.79 Å, 1 In at 2.27 Å and 2 Bi at 2.43 and 2.64 Å", "O3": "1 Ge at 1.75 Å, 1 In at 2.17 Å (Ge–O–In 132°) and 1 Bi at 2.78 Å"}, "shortest_distances_of_other_pairs_Å": {"Bi–Ge": 3.39, "Bi–In": 3.53, "In–Ge": 3.59, "In–In": 3.61}, "lowest_mixture_of_other_formulas": [{"formula": "Bi4Ge3O12", "space_group": "I-43d", "share_of_atoms": 0.594, "formation_energy_eV_per_atom": -1.602, "structure_is_from": "the Materials Project"}, {"formula": "In2O3", "space_group": "Ia-3", "share_of_atoms": 0.234, "formation_energy_eV_per_atom": -1.851, "structure_is_from": "the Materials Project"}, {"formula": "In2Ge2O7", "space_group": "Fd-3m", "share_of_atoms": 0.172, "formation_energy_eV_per_atom": -1.841, "structure_is_from": "the Materials Project"}], "energy_above_that_mixture_meV_per_atom": 50}, "notes_on_the_results": {"notes": ["A learned potential took the relaxation's first steps, and DFT finished it. Its relaxation looked for no distortion of lower symmetry, except any that an order of spins or orbitals brings. A separate calculation of its harmonic phonons, in the same method, gave an imaginary mode. That may mean that the crystal would distort at 0 K. These values are for the structure as given.", "Through its 7 O, Bi shares edges with 2 Bi, 4 In and 1 Ge, and corners with 4 Ge. Through its 6 O, In shares edges with 4 Bi, and corners with 2 In (In–O–In 126°) and 4 Ge. Through its 4 O, Ge shares an edge with 1 Bi, and corners with 4 Bi and 4 In.", "The formation energy is relative to rhombohedral Bi, tetragonal In, diamond Ge and O₂ molecules.", "The In₂Ge₂O₇ in the mixture lies 4 meV per atom below a measured form, which is in space group C2/m (COD 8100988).", "No moments survive from a start with parallel spins.", "The band gap is direct, at a point near k = (0.21, 0.02, −0.21). The valence bands are as high at a point near k = (0.29, 0, −0.33), to within 0.01 eV. Here k is in the reciprocal axes of the conventional cell.", "Without spin–orbit coupling, a wide gap in r²SCAN of an oxide of Bi is typically within about 10% of the measured edge of absorption."]}, "run_times": {"relaxation_and_ground_state": ["The learned potential PET-MAD, first guess at the structure, which DFT may not use (16 atoms): 10 s on 4 vCPUs (Intel Xeon).", "r²SCAN single point, 2 runs (16 atoms): 7 s (30 k-points) and 15 s (45 k-points, spin-polarised) on 4 vCPUs (AMD EPYC).", "r²SCAN single point (16 atoms, 175 k-points): 10 s on 16 vCPUs (AMD EPYC).", "r²SCAN relaxation (16 atoms, 45 k-points, 6 steps): 9 s on 16 vCPUs (AMD EPYC).", "r²SCAN single point with band energies, 2 runs (16 atoms, 45 k-points): 7 s (bands at 56 k-points) and 11 s (bands at 119 k-points) on 16 vCPUs (AMD EPYC).", "r²SCAN single point with band energies (16 atoms, 45 k-points, bands at 17 k-points): 9 s on 4 vCPUs (AMD EPYC).", "r²SCAN+SOC single point with band energies, 2 runs (16 atoms, 30 k-points): 13 s (bands at 13 k-points) and 21 s (with a search for the band edges over many further k-points) on 16 vCPUs (AMD EPYC).", "Together these used 22 vCPU-minutes."]}}